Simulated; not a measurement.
{"formula": "InNbO4", "space_group": "P2/c", "property": "relaxed structure and ground state", "method": {"name": "HSEsol", "program": "dft", "in_general": "The crystal is relaxed with density functional theory in a plane-wave PAW code, using HSEsol, a hybrid of PBEsol with a quarter of exact exchange at short range, with spin. DFT starts from a learned potential's guess (PET-MAD or PET-OMat) where that lies near the starting structure, and from the starting structure too where the guess goes far. A few collinear magnetic orders are tried wherever a moment survives, and the relaxation keeps the starting symmetry unless such an order lowers it. All this is at 0 K, for perfectly ordered crystals, without zero-point energy, spin–orbit coupling, a Hubbard U or long-range dispersion forces. Here r²SCAN relaxes each crystal first and searches its magnetic orders. HSEsol then relaxes it again on a coarser k-mesh, and its energy is corrected to the usual mesh by the change that r²SCAN shows between the two. In HSE06, where we tested it, that leaves an error of about 2 meV per atom in an insulator, and up to 20 in a metal. Where both functionals give a crystal no moments and a gap of over 0.15 eV, and r²SCAN shows that the coarser mesh displaces its structure, that is corrected in the same way.", "caveats": ["HSEsol keeps HSE06's screening length, which HSE06's authors chose partly by its agreement with 13 solids' measured band gaps, and this crystal may have been among them."]}, "structure": {"cell": {"a": 4.816, "b": 5.739, "c": 5.102, "beta": 91.04}, "sites": [["In", "2e", 0, 0.1812, 0.25], ["Nb", "2f", 0.5, 0.6777, 0.25], ["O", "4g", 0.2401, 0.1192, 0.5989], ["O", "4g", 0.2856, 0.3977, 0.062]], "relaxed_in": "HSEsol", "starting_structure": "a measured one from the Crystallography Open Database", "before_relaxation": {"space_group": "P2/c", "cell": {"a": 4.835, "b": 5.771, "c": 5.144, "beta": 91.13}, "sites": [["In", "2e", 0, 0.1825, 0.25], ["Nb", "2f", 0.5, 0.6779, 0.25], ["O", "4g", 0.24, 0.118, 0.599], ["O", "4g", 0.283, 0.398, 0.062]]}}, "values": {"volume_Å3_per_atom": 11.75, "density_g_per_cm3": 6.4, "formation_energy_eV_per_atom": -2.406, "band_gap_eV": 4.91, "least_direct_gap_eV": 5.06, "magnetic_order": "none"}, "measured": ["Measured at an unlisted temperature: a = 4.835 Å, b = 5.771 Å, c = 5.144 Å and β = 91.13° (Brixner and Chen, Materials Research Bulletin 15, 607, 1980; COD 1524100). The relaxed volume is 1.8% smaller. In the measured cell, the relaxed fractional coordinates put every atom within 0.02 Å of its measured place."], "notes_on_the_results": {"notes": ["Relaxed InNbO₄: space group P2/c, 12 atoms in the primitive cell, 11.75 Å³ per atom, 6.40 g/cm³", "Neighbours: In has 6 O (2 at 2.10, 2 at 2.13 and 2 at 2.22 Å) [InO₆ octahedron, angles 78 to 107°]. Nb has 6 O (2 at 1.87, 2 at 1.96 and 2 at 2.13 Å) [NbO₆ octahedron, uneven bonds, angles 74 to 103°]. O1 has 1 Nb at 1.87 Å and 2 In at 2.13 and 2.22 Å. O2 has 2 Nb at 1.96 and 2.13 Å and 1 In at 2.10 Å. The shortest Nb–Nb distance is 3.27 Å, In–In 3.29 Å and In–Nb 3.57 Å.", "Formation energy: −2.406 eV per atom, from tetragonal In (space group I4/mmm), bcc Nb (space group Im-3m) and O₂ molecules.", "Magnetism: no moments.", "r²SCAN had relaxed the crystal to 12.09 Å³ per atom.", "Band gap (HSEsol): 4.91 eV, indirect, from a point near k = (0.31, 0, −0.26) to a point near k = (0.17, 0, 0.49). The least direct gap is 5.06 eV, at the zone-boundary point k = (0, 0.5, 0). On this structure r²SCAN's gap is 3.92 eV, and its least direct gap is 4.05 eV. Here k is in the reciprocal axes of the conventional cell."]}, "run_times": {"this_calculation": ["r²SCAN single point, 4 runs (12 atoms): from 3 s (24 k-points) to 11 s (72 k-points, spin-polarised) on 4 vCPUs (AMD EPYC), summing to 29 s.", "r²SCAN relaxation (12 atoms, 72 k-points, 7 steps): 9 s on 4 vCPUs (Intel Xeon 6975P-C).", "HSEsol relaxation (12 atoms, 24 k-points, 4 steps): 55 s on 16 vCPUs (AMD EPYC).", "r²SCAN single point with band energies (12 atoms, 72 k-points, bands at 149 k-points): 4 s on 16 vCPUs (AMD EPYC).", "r²SCAN single point with band energies, 2 runs (12 atoms, 72 k-points): 5 s (bands at 20 k-points) and 6 s (bands at 44 k-points) on 4 vCPUs (AMD EPYC).", "HSEsol single point with band energies (12 atoms, 32 k-points, bands at 6 k-points): 33 s on 16 vCPUs (Intel Xeon).", "Together these used 28 vCPU-minutes."]}}